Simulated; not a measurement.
{"material": "amorphous Zn₅₈Ga₄₂ oxide", "family": "amorphous oxide semiconductors", "design": {"base": "Zn", "second": "Ga", "second_percent": 42, "third": null, "third_percent": 0, "fourth": null, "fourth_percent": 0}, "nominal_atomic_percent": {"Ga": 19.0, "O": 54.75, "Zn": 26.24}, "method": "One cell of this glass, which learned potentials quenched from the melt and DFT then relaxed. One cell's values scatter about the glass's. Springs kept the hot anions from pairing. So fast a quench leaves more disorder than a real glass has, and the composition may really crystallise or unmix. VASP then calculated the cells in r²SCAN+rVV10 at one k-point, without spin. A cell counts as relaxed if no force is over 0.15 eV/Å. A learned potential proposes how the ions follow a strain or a field, and directions in which it slides are pinned. That can leave one cell's modulus a fifth too high. The moduli are Voigt's averages, an upper bound. Neighbours are counted within 1.32 times the cation's usual distance to its three nearest anions, and their means are over the cations. The mean bond length averages each kind of bond's median. The formation energy is from the elements' crystals and molecules, whose runs had their own cutoff and k-meshes, with no correction. The electrons' responses are plain r²SCAN's. ε∞ is from our DFT code, by perturbation theory on a 3×3×3 mesh, with the cells as VASP had relaxed them. The ions' part of κ is VASP's, with Born charges from a finite field at one k-point. The spectrum is VASP's, of independent electrons on a 3×3×3 mesh, with the empty bands raised by HSE06's shift. Tauc's line is fitted where α is 30,000 to 200,000 per cm, and no gap is given where it ends well below the cells' lowest transitions. The index is at 633 nm, from our DFT code's ε∞, with that spectrum's dispersion.", "check_against_measurements": {"summary": "Against measurements on dense films and bulk glasses of oxides and oxynitrides, this method's mean error, and its root-mean-square error in a change, were: density 1% low and 5% (45 cases); Young's modulus 18% low and 21% (29 cases); index 1% high and 3% (34 cases); dielectric constant κ 3% low and 37% (76 cases); Tauc gap 13% low and 23% (31 cases, and 1 with no value). Over amorphous materials of all sorts, they were 1% high and 2% for 50 bond lengths, and 1% high and 13% for 53 coordination numbers. No formation energy or thermal conductivity was compared. Those cases had ε∞ from VASP's finite field at one k-point, so the index and κ with our DFT code's ε∞ haven't been compared with measurements.", "properties": {"density": {"bar": "met", "least_change_taken_as_resolved": "12%"}, "Young's modulus": {"bar": "missed, with an error in a change of 21% (23% among films), against a bar of 11% and 64% for predicting no change", "least_change_taken_as_resolved": "26%"}, "refractive index": {"bar": "missed, with an error in a change of 4.1% among films, against a bar of 3.5% and 19% for predicting no change", "least_change_taken_as_resolved": "7%"}, "dielectric constant κ": {"bar": "missed, with an error in a change of 37% (45% among films), against a bar of 15% and 90% for predicting no change", "least_change_taken_as_resolved": "57%"}, "mean bond length": {"bar": "missed, with an error in a change of 2.7% among films, against a bar of 2% and 22% for predicting no change", "least_change_taken_as_resolved": "4%"}, "mean coordination number": {"bar": "missed, with an error in a change of 13% (15% among films), against a bar of 10% and 69% for predicting no change", "least_change_taken_as_resolved": "17%"}}}, "atoms_in_the_cell": {"Ga": 20, "O": 57, "Zn": 27}, "density_g_per_cm3": 5.433, "youngs_modulus_gpa": 89.581, "mean_coordination": 4.319, "mean_bond_length_angstrom": 1.948, "formation_energy_ev_per_atom": -1.771, "static_dielectric_constant": 12.61, "refractive_index": 2.005, "bulk_modulus_gpa": 91.909, "shear_modulus_gpa": 33.487, "electronic_dielectric_constant": 3.862, "hse06_gap_between_levels_at_gamma_ev": 2.87, "failures": [], "structure_from_the_learned_potential": {"cubic_cell_side_angstrom": 10.81, "positions_angstrom": {"Ga": [[0.907, 2.847, 8.993], [2.848, 8.807, 10.674], [8.481, 9.781, 10.52], [9.011, 0.894, 8.39], [4.653, 9.851, 1.838], [9.231, 6.983, 9.005], [10.245, 4.7, 0.358], [8.407, 6.463, 2.939], [0.147, 4.941, 6.274], [8.987, 10.609, 5.71], [5.863, 3.527, 5.128], [1.803, 9.129, 2.9], [4.106, 5.863, 9.926], [4.546, 9.249, 6.044], [4.164, 5.502, 6.776], [5.687, 7.192, 3.923], [5.159, 2.412, 1.971], [2.359, 3.883, 1.044], [10.385, 7.99, 1.141], [3.062, 2.664, 6.418]], "O": [[1.402, 1.318, 10.271], [9.883, 2.465, 8.693], [2.651, 9.349, 6.058], [0.738, 1.309, 2.504], [5.859, 5.127, 6.096], [9.357, 4.934, 3.334], [4.179, 4.694, 8.493], [9.143, 7.961, 10.571], [9.205, 3.333, 0.969], [3.912, 10.48, 0.167], [9.722, 10.122, 9.055], [5.98, 8.775, 2.828], [5.42, 10.674, 5.261], [9.797, 10.101, 1.003], [2.816, 7.181, 9.659], [9.032, 4.898, 6.569], [1.318, 8.9, 1.06], [4.775, 5.785, 3.215], [2.042, 9.717, 9.202], [7.862, 0.694, 6.951], [2.466, 1.525, 5.072], [1.83, 4.207, 2.827], [5.799, 6.527, 10.046], [4.923, 9.124, 7.874], [10.575, 0.175, 6.643], [8.567, 0.181, 3.976], [3.074, 4.375, 5.726], [7.406, 6.85, 4.437], [9.151, 5.295, 9.769], [0.147, 6.16, 1.235], [7.761, 0.723, 9.931], [0.104, 3.382, 5.256], [2.823, 6.751, 7.061], [9.119, 8.796, 6.028], [6.524, 3.278, 1.197], [0.483, 6.386, 5.126], [6.688, 9.178, 10.473], [10.804, 7.387, 8.167], [2.176, 7.373, 3.319], [1.063, 3.978, 10.546], [2.307, 2.136, 7.967], [0.818, 4.545, 7.932], [9.604, 7.863, 2.832], [7.409, 3.1, 4.291], [3.175, 10.357, 2.886], [0.506, 9.698, 4.051], [4.156, 8.132, 1.084], [5.602, 0.619, 2.369], [3.542, 5.22, 0.716], [3.494, 2.43, 1.176], [7.071, 3.642, 9.248], [4.642, 7.59, 5.347], [5.017, 2.524, 6.496], [4.954, 1.186, 8.745], [7.345, 6.194, 1.482], [4.689, 2.865, 3.753], [7.728, 7.166, 7.983]], "Zn": [[3.498, 4.486, 3.829], [7.85, 2.455, 10.711], [10.092, 0.096, 2.766], [8.737, 4.027, 8.27], [2.921, 8.544, 7.946], [10.459, 9.132, 7.487], [2.342, 7.381, 5.276], [8.003, 3.667, 2.465], [1.071, 2.558, 3.856], [7.601, 6.287, 6.279], [0.402, 10.505, 10.33], [3.012, 0.714, 9.192], [1.493, 6.215, 8.537], [4.072, 0.885, 4.147], [2.179, 1.004, 1.289], [6.798, 10.43, 3.642], [7.116, 5.11, 10.635], [6.221, 7.658, 0.9], [5.732, 10.765, 9.94], [6.224, 8.006, 8.759], [9.062, 3.674, 4.946], [5.921, 0.802, 7.008], [1.358, 10.775, 5.58], [0.477, 5.683, 3.184], [5.357, 3.125, 8.538], [10.23, 8.079, 4.677], [3.45, 6.605, 2.062]]}}, "structure_relaxed_by_dft": {"cubic_cell_side_angstrom": 10.756, "positions_angstrom": {"Ga": [[0.884, 2.842, 8.948], [2.783, 8.776, 10.629], [8.388, 9.752, 10.489], [8.94, 0.898, 8.33], [4.637, 9.757, 1.854], [9.147, 6.954, 8.974], [10.215, 4.69, 0.36], [8.402, 6.377, 2.897], [0.138, 4.914, 6.231], [8.863, 10.611, 5.678], [5.879, 3.373, 5.127], [1.813, 9.104, 2.946], [4.095, 5.855, 9.822], [4.542, 9.136, 5.949], [4.219, 5.604, 6.632], [5.727, 7.092, 3.935], [5.194, 2.34, 1.921], [2.394, 3.856, 0.994], [10.321, 7.996, 1.138], [3.027, 2.727, 6.406]], "O": [[1.354, 1.355, 10.217], [9.805, 2.468, 8.664], [2.654, 9.294, 5.952], [0.835, 1.237, 2.488], [5.909, 4.984, 6.055], [9.357, 4.852, 3.299], [4.162, 4.733, 8.355], [9.036, 7.927, 10.543], [9.253, 3.258, 0.969], [3.735, 10.466, 0.257], [9.622, 10.062, 9.014], [5.945, 8.685, 2.871], [5.424, 10.574, 5.182], [9.734, 10.07, 1.001], [2.79, 7.173, 9.598], [8.985, 4.848, 6.522], [1.31, 8.883, 1.105], [4.777, 5.732, 3.197], [1.983, 9.696, 9.138], [7.738, 0.727, 6.927], [2.414, 1.552, 5.087], [1.851, 4.182, 2.776], [5.783, 6.535, 9.958], [4.91, 9.232, 7.791], [10.461, 0.213, 6.633], [8.529, 0.222, 3.921], [3.091, 4.414, 5.652], [7.454, 6.772, 4.423], [9.091, 5.263, 9.733], [0.155, 6.167, 1.231], [7.697, 0.743, 9.899], [0.134, 3.341, 5.225], [2.776, 6.763, 7.008], [8.972, 8.795, 6.008], [6.535, 3.292, 1.181], [0.397, 6.376, 5.082], [6.579, 9.187, 10.468], [10.727, 7.349, 8.121], [2.202, 7.329, 3.328], [1.094, 4.018, 10.457], [2.277, 2.128, 7.923], [0.832, 4.518, 7.874], [9.521, 7.844, 2.808], [7.413, 2.964, 4.251], [3.255, 10.263, 3.001], [0.485, 9.644, 4.079], [4.142, 8.09, 1.056], [5.761, 0.534, 2.047], [3.583, 5.197, 0.682], [3.53, 2.407, 1.123], [7.015, 3.626, 9.184], [4.826, 7.394, 5.513], [4.959, 2.41, 6.474], [4.899, 1.226, 8.833], [7.295, 6.141, 1.474], [4.705, 2.732, 3.714], [7.656, 7.176, 7.936]], "Zn": [[3.533, 4.399, 3.768], [7.875, 2.482, 10.629], [10.07, 0.115, 2.75], [8.663, 4.017, 8.218], [2.866, 8.55, 7.878], [10.332, 9.081, 7.443], [2.166, 7.335, 5.276], [8.023, 3.57, 2.451], [1.097, 2.548, 3.8], [7.549, 6.225, 6.272], [0.352, 10.502, 10.263], [2.983, 0.731, 9.148], [1.488, 6.186, 8.492], [4.009, 0.867, 4.248], [2.242, 0.944, 1.234], [6.779, 10.379, 3.561], [7.034, 5.076, 10.582], [6.201, 7.613, 0.892], [5.698, 0.149, 10.165], [6.171, 8.073, 8.718], [9.03, 3.6, 4.926], [5.786, 0.635, 7.119], [1.314, 0.001, 5.587], [0.514, 5.659, 3.156], [5.309, 3.138, 8.45], [10.058, 8.066, 4.656], [3.457, 6.565, 2.045]]}}, "run_times": ["r²SCAN response to a field in our DFT code, 4 runs (97 to 104 atoms): 25 to 32 s each on one H100."]}